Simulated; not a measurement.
{"formula": "Ba3Ti2O7", "space_group": "Fmm2", "property": "point defect", "of": {"defect": "La on Ba's site", "site": ["Ba", "4a", 0, 0, 0]}, "method": {"name": "HSE06 supercell at one k-point, with the atoms held where r²SCAN left them after a search in PBEsol, and corrected for its size", "program": "VASP 6.6.1, with our DFT code for the band gap and the permittivities, and pydefect 0.10.1 for the correction", "known_error": "Twenty donors' levels were 0.13 eV from measured ones on average, but the eight deeper than 0.1 eV were 0.3 off and the worst 1.2."}, "notes": ["Charges from +1 to −1 were calculated, in a supercell of 108 atoms whose images lie 12.1 Å apart. There, at one mean-value k-point, away from Γ, VASP relaxed nine defect structures with PBEsol, and then, with r²SCAN, the best at each charge that the defect held. A relaxation stops, often at its first step in the second functional, once it is predicted to gain under 4 meV more in the first or 8 meV in the second, and that gain is counted. One that runs out of steps may have up to 50 meV left. The size correction (after Kumagai and Oba) uses a static permittivity of 27 to 50 by axis. Of two sites it is on the one that is lowest at a charge of +1, by 0.15 eV in PBEsol. Its other charges were started only there, and on another site its levels may differ.", "Only the nearest neighbours are listed, so longer bonds may be left out.", "In such a compound of Ti, HSE06's gap may be too wide as well as too narrow, and the levels' depths err with it.", "The remaining notes are on the crystal's structure and ground state.", "The gap in r²SCAN is typically 20 to 30% too narrow, by our tests."], "caution": "Some of these results are doubtful; see the notes after them.", "values": {"host_band_gap_eV": 3.87, "stable_charges": [1, 0], "further_charges_may_be_stable": true, "transition_levels": [{"charges": "+1/0", "above_valence_band_eV": null, "below_conduction_band_eV": null}]}, "structure": {"cell": {"a": 5.697, "b": 21.234, "c": 5.714}, "sites": [["Ba", "4a", 0, 0, 0], ["Ba", "8c", 0, 0.1835, 0.0014], ["Ti", "8c", 0, 0.095, 0.4882], ["O", "4a", 0, 0, 0.5147], ["O", "8c", 0, 0.1861, 0.5142], ["O", "16e", 0.245, 0.0945, 0.2659]], "relaxed_in": "r²SCAN", "starting_structure": "a calculated one from the Materials Project"}, "ground_state": {"method": "r²SCAN", "program": "our DFT code", "energy_above_hull_meV_per_atom": 5, "magnetic_order": "none"}, "notes_on_the_results": {"notes": ["VASP then ran HSE06 on two of the defect's structures and on the perfect cell, with the atoms held. Those are the states that were stable in r²SCAN or might become so, and the hybrid hasn't tested any other charge. The valence-band top is the perfect cell's highest level, moved by r²SCAN's step from its k-point to the true top, and the gap of 3.9 eV is HSE06's by our DFT code.", "As the Fermi level rises through the gap, the defect's charge goes from +1 to 0. (+1/0) isn't settled: at a charge of 0, the study in r²SCAN, with self-interaction taken out, traps its electron, and the hybrid binds it less than that study does, and by under 0.6 eV if at all, on a structure from that study. It isn't known whether the defect can turn negative.", "Counting from the valence-band top, the study from r²SCAN's energies, in the same gap, has (+1/0) at 3.56 eV. That study's energy at a charge of 0 isn't plain r²SCAN's, whose self-interaction tends to spread a carrier. The trapped electron's energy is taken from its orbital, as calculated in the same structure without that carrier. Not all of that study's levels are settled.", "At a charge of +1, it has 12 O at 2.54 to 2.99 Å, where Ba had 12 O at 2.77 to 2.94 Å.", "With self-interaction taken out, the study in r²SCAN traps an electron 0.31 eV from the conduction-band bottom, at a charge of 0. Methods can differ by half an eV or more on such a carrier, even on one structure.", "Where La has a partly filled d or f shell, its levels are less sure, since its structures and spins are r²SCAN's, and a hybrid too can misplace such a shell. At a charge of −1 the extra electrons spread widely from each of the search's usual starting structures that settled in PBEsol, whose conduction band lies too low. So four distorted starting structures were relaxed again at a k-point where that band lies 0.39 eV higher. None gave a settled structure with those electrons localised in the gap. A DX centre isn't ruled out.", "These further numbers aren't settled. A state at a charge of 0 isn't counted, since a carrier is bound less than in r²SCAN with its self-interaction taken out. If it is counted, then by HSE06's own states, at +1 and 0, (+1/0) lies 0.23 eV below the conduction-band bottom. The energy of so spread an electron depends on the cell. At its one k-point, the perfect crystal's lowest empty level lies 0.00 eV above the conduction-band bottom, and the electron gains up to 0.08 eV by exchange with itself.", "No starting structure put a second electron into the first one's distortion, so a state with two may lie lower than any here, which would deepen its level or add one."]}, "run_times": {"this_property": ["Our DFT code, r²SCAN single point (12 atoms, 64 k-points): 15 s on 4 vCPUs (Intel Xeon Platinum 8375C).", "Our DFT code, HSE06 single point with band energies (12 atoms, 64 k-points, bands at 2 k-points): 19 min on 16 vCPUs (AMD EPYC).", "Our DFT code, r²SCAN single point with band energies (12 atoms, 135 k-points, bands at 4 k-points): 16 s on 4 vCPUs (AMD EPYC).", "Our DFT code, r²SCAN DFPT Γ-point phonons, permittivity and Born charges with their ground state (12 atoms, 96 k-points, further k-points of its own for the field's response): 36 s on 16 vCPUs (AMD EPYC).", "pydefect, finite-size charge corrections, 16 runs: 2 to 3 s each on 4 vCPUs, summing to 39 s.", "Its runs, timed or not, include those on the perfect crystal, and the semilocal search for the defect's structures."]}}